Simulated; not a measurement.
{"formula": "Au6AlGe", "space_group": "I4/mmm", "property": "Mössbauer parameters", "of": {"nucleus": "197Au"}, "method": {"name": "r²SCAN", "program": "dft", "known_error": "Those of linear gold(I) were 11 to 38% too small, and those of square-planar gold(III) up to 1.9 mm/s off, most of all where the measured one is near zero."}, "notes": ["Spin–orbit coupling is left out, which can move the gradients at and beside Au. In our tests it moved some heavy elements' by next to nothing, and Bi's in Bi₂Se₃ by over half."], "structure": {"cell": {"a": 5.014, "c": 11.169}, "sites": [["Au", "4e", 0, 0, 0.2411], ["Au", "8g", 0, 0.5, 0.1225], ["Al", "2a", 0, 0, 0], ["Ge", "2b", 0, 0, 0.5]], "relaxed_in": "r²SCAN", "starting_structure": "a calculated one from the Alexandria database"}, "values": {"sites": {"Au1": {"isomer_shift_mm_per_s": null, "quadrupole_splitting_mm_per_s": 0.31, "Vzz_1e21_V_per_m2": 2.92, "asymmetry": 0, "Vzz_axis": "along c (along its bonds to Al and Ge)"}, "Au2": {"isomer_shift_mm_per_s": null, "quadrupole_splitting_mm_per_s": -2.07, "Vzz_1e21_V_per_m2": -18.9, "asymmetry": 0.44, "Vzz_axis": "along c (towards a neighbouring Au)"}}}, "ground_state": {"method": "r²SCAN", "program": "dft", "energy_above_hull_meV_per_atom": 92, "magnetic_order": "none"}, "notes_on_the_results": {"notes": ["The parameters are for atoms at rest. Velocities are for the γ ray of 77.3 keV. The splitting has the sign of eQVzz, for the ground level's tabulated quadrupole moment Q of +547 mb (Stone, IAEA, INDC(NDS)-0833, 2021). A site's number counts its element's sites in the structure's order.", "At Au1 the isomer shift comes out as +0.23 mm/s.", "At Au2 the isomer shift comes out as +1.42 mm/s.", "By Löwdin's projections in the DFT code, Au1's d orbitals hold 9.73 electrons, and dxy + dx²−y² − (dxz + dyz)/2 − dz² is +0.06, with z along the axis of Vzz; Au2's d orbitals hold 9.68 electrons, and dxy + dx²−y² − (dxz + dyz)/2 − dz² is +0.01, with z along the axis of Vzz. These counts move charge from anions to cations, so they compare only between sites with like neighbours, and to about 0.03 electron. A positive imbalance makes Vzz more positive, but uneven p orbitals, which aren't counted, often outweigh it.", "The isomer shift is against a source in Pt, from the density at the nucleus by a straight line that is fitted to the measured shifts of 12 sites. It misses those by nearly a fifth of their range, so the shift isn't given as a value."]}, "run_times": {"this_property": ["r²SCAN single point with electric field gradients (8 atoms, 3,200 k-points): 2.8 min on 4 vCPUs (Intel Xeon).", "r²SCAN single point with electric field gradients on a coarser k-mesh as a check (8 atoms, 1,600 k-points): 39 s on 4 vCPUs (Intel Xeon).", "r²SCAN single point (8 atoms, 600 k-points): 13 s on 4 vCPUs (AMD EPYC).", "Together these used 15 vCPU-minutes."]}}